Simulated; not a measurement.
{"formula": "Ba6TeS5", "space_group": "C2/m", "property": "refractive index and optical absorption", "method": {"name": "r²SCAN+rVV10 by independent particles, moved to HSE06's gap, without excitons, local fields, phonons or spin–orbit coupling", "program": "dft", "known_error": "In our tests on 54 crystals with direct gaps over 1.2 eV, it missed the refractive index measured below the gap by 3% on average, while Abbe numbers were about a quarter too high, and absorption near the edge was often only half the measured."}, "notes": ["If p, d or f levels of Te form a band edge, spin–orbit coupling mixes them, which can brighten a weak or forbidden transition, though not one that parity forbids.", "The onsets share the error of HSE06's gap. In our tests on 150 semiconductors to which it gave 1 to 4 eV, HSE06 missed the measured gap by 0.3 eV on average, and was up to about 1 eV too narrow in ionic ones.", "Coordinates of k are in the reciprocal axes of the conventional cell.", "The remaining notes are on the crystal's structure and ground state.", "The gap in r²SCAN+rVV10 is typically 20 to 30% too narrow, by our tests.", "With spin–orbit coupling a gap in r²SCAN+rVV10 is usually too narrow, so it needn't be nearer the real one than the gap without."], "caution": "Some of these results are doubtful; see the notes after them.", "values": {"refractive_index_at_long_wavelengths": 2.15, "electronic_permittivity": 4.64, "refractive_index_at_589_nm": 2.27, "birefringence_at_long_wavelengths": 0.002, "birefringence_at_589_nm": 0.003, "abbe_number": 11, "onset_of_direct_absorption_at_1_per_μm_eV": 2.95, "onset_above_band_gap_eV": 0.17, "onset_of_direct_absorption_at_10_per_μm_eV": 3.36, "direct_absorption_at_589_nm_per_μm": 0, "efficiency_of_an_ideal_solar_cell_0.5_μm_thick_by_direct_absorption_percent": 4.9}, "structure": {"cell": {"a": 7.965, "b": 13.789, "c": 7.955, "beta": 109.55}, "sites": [["Ba", "4i", 0.2614, 0, 0.7402], ["Ba", "8j", 0.2397, 0.3255, 0.7443], ["Te", "2a", 0, 0, 0], ["S", "2d", 0, 0.5, 0.5], ["S", "4g", 0, 0.333, 0], ["S", "4h", 0, 0.1642, 0.5]], "relaxed_in": "r²SCAN+rVV10", "starting_structure": "a calculated one from the Alexandria database"}, "ground_state": {"method": "r²SCAN+rVV10", "program": "dft", "energy_above_hull_meV_per_atom": 27, "magnetic_order": "none"}, "notes_on_the_results": {"notes": ["Every transition is moved up by 0.55 eV, which makes the least direct gap 2.93 eV, as in HSE06. The band gap in HSE06 is 2.78 eV, and without phonons nothing is absorbed between the two.", "The transition across r²SCAN+rVV10's least direct gap, at the zone-boundary point k = (0.5, 0.5, −0.5), is weak: its Kane energy 2|p|²/m is 0.83 eV, as a mean over polarisations. The first transition at that point whose mean Kane energy is 1 eV or more lies 1.40 eV higher.", "The polarisations' onsets lie close together: their spread, from where one reaches 1 per μm to where all do, is 0.05 eV.", "Up to 10 eV, the mean ε₂, smoothed, has a peak of 7.4 at 6.9 eV.", "Sunlight (AM1.5G) offers 3.2 mA/cm² above the band gap of 2.78 eV, of which a film 500 nm thick on a mirror, with no reflection at its front, absorbs 2.1 by direct transitions. With only the radiative loss of a perfect absorber with that gap, a film's efficiency would be 4.9%.", "Spin–orbit coupling, which is left out, narrows the least direct gap by 0.16 eV, and may move the onsets by as much."]}, "run_times": {"this_property": ["HSE06 single point with band energies (12 atoms, 3×3×3 k-mesh, bands at 7 k-points): 33 s on 16 vCPUs (AMD EPYC).", "r²SCAN+rVV10 single point with independent-particle optics, 2 runs (12 atoms, 36 k-points): 49 s (1 k-point for the optics, 55 empty bands) and 17 min (101 empty bands) on 4 vCPUs (AMD EPYC).", "Together these used 81 vCPU-minutes."]}}